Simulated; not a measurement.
{"property": "hyperfine couplings of a paramagnetic defect, as ESR and ENDOR would see them", "host": "rock-salt MgO", "formula": "MgO", "defect": "N on a site of O next to N on a site of O", "symbol": "N_O–N_O", "charge": 1, "spin_S": "1/2", "method": "Every coupling is calculated by DFT, and not measured, in the plane-wave PAW program VASP 6.6.1 (a patched build), with the tensors as in Szász, Hornos, Marsman and Gali (Phys. Rev. B 88, 075202). Each is under its method's name: the screened hybrid HSE06; DD-PBE0, an unscreened hybrid with a share of 1/ε∞ = 0.333 of exact exchange (with ε∞ from r²SCAN in our DFT code); the meta-GGA r²SCAN; or the GGA PBEsol. With less exact exchange a trapped carrier tends to spread further. The cell has 160 sites, on r²SCAN's lattice from our DFT code, with the Γ point alone, a cutoff of 405 eV and the PAW files Mg_pv, N and O. The starting structure and the spin came from an earlier search over sites, shapes and spins, in r²SCAN and HSE06 in our DFT code. HSE06 relaxed it at that spin, aiming at forces under 0.05 eV/Å. Each method was then made self-consistent at that one structure and spin, from HSE06's orbitals. The contact term includes VASP's perturbative term for the core's polarisation at N and O, which VASP finds with a GGA's potential in every method. It leaves out the frozen core's polarisation at Mg. The calculation is scalar-relativistic, with no spin–orbit coupling, and so has no g shift and no orbital term. It has no vibrations either. Nuclear spins, moments and abundances are from EasySpin's table, after Stone (IAEA INDC(NDS)-0658 and 0650).", "lab_check": "For nuclei other than transition-metal guests' own, the method passed its check against 73 measured couplings of 45 centres: HSE06's median error in a coupling's size was 7%, with 65 within 30%. DD-PBE0's was 7%, r²SCAN's 10% and PBEsol's 19%. HSE06's median error in 16 measured quadrupole couplings' sizes was 8%, and 58 of 71 centres had the point group of their source's model. Signs weren't checked, and many of the measured values were read from abstracts or from others' tables. Another 8 measured centres have no finished calculation.", "known_error": "In tests in HSE06 on a few centres, the largest coupling of the atom with the most spin changed by up to 7% in a cell twice as large (5 centres, in SiC, AlN, Si₃N₄ and HfO₂), by up to 3% with a higher cutoff and finer grids (9 centres), and by under 1% when relaxed further (10). In the first two of those tests, weaker couplings changed by up to 11% and 6%. All of those were at the Γ point. For five more centres in smaller cells of InGaZnO₄, In₂O₃ and ZnO, three of them at a mean-value point, the higher cutoff and finer grids changed none by over 4%. In narrower gaps the spin reaches further, and the errors are larger: for Se⁺ in Si, in PBEsol, 512 sites on a mesh changed the nearest Si's coupling by about 20%, and a weaker one by over a factor of two. Each PAW file was tested on a few small radicals or free ions, against all-electron X2C in PySCF in the same functional, with the coupling's operator by our own code. Each isotope below has VASP's error in a for the worst test with s-like spin, and for the worst with pure p or d spin, whose a comes from polarisation alone, where there was such a test. Those errors are percentages of the all-electron HSE06 value, and a positive one lies on the side away from zero. With p or d spin, much of r²SCAN's and PBEsol's difference from HSE06 in a is this error in the core's treatment, so b and the atoms' spins compare the functionals more fairly. The field gradients weren't tested in that way. Quadrupole couplings of B, Zn, Ga, Ge and In may be somewhat off. Searching 61 defects again, with three times the random moves, found a lower state at 7 of their 183 stable charges (4%).", "definitions": "Couplings are for H = S·A·I, with the state's whole spin S, and include the sign of the isotope's magnetic moment. The isotropic part a is the contact term. The axial part b is half of the dipolar principal value of largest size, so an axial tensor has a + 2b along its axis and a − b across it. At g = 2, 28.0 MHz splits a line by 1 mT. Vzz is the electric field gradient's principal value of largest size, and η is |Vxx − Vyy|/|Vzz|. In the methods other than HSE06, b and Vzz are from the principal values whose axes lie nearest to HSE06's. An atom's spin is the net spin, in electrons, of all the space that is nearer to it than to any other atom, so a vacancy's is shared among its neighbours. The parts by angular momentum are those within its PAW sphere, which misses much of a diffuse orbital and can take in some of a neighbour's. Places are in Å from the defect's middle. They and the axes are in the Cartesian frame of the primitive cell below. A small v is a vacancy.", "notes": ["In the search this charge was never the lowest, at any Fermi level in the gap, so it would be seen only out of equilibrium, as after light or irradiation."], "structure_in_HSE06": {"in_words": "One N lies 0.76 Å from a 6-fold site of O, with 1 N at 1.47 Å and 4 Mg at 1.97 to 2.25 Å. One N lies 0.75 Å from a 6-fold site of O, with 1 N at 1.47 Å and 4 Mg at 1.97 to 2.24 Å. Those two atoms are 1.46 Å apart.", "atoms_as_element_x_y_z_spin": ["N 0.52 0.00 -0.52 0.43", "N -0.52 0.00 0.52 0.43", "Mg -1.29 0.00 -1.30 0.00", "Mg 1.30 0.00 1.29 0.00", "Mg -0.99 -2.14 1.00 0.03", "Mg -0.99 2.14 1.00 0.03", "Mg 1.00 -2.14 -1.00 0.03", "Mg 1.00 2.14 -1.00 0.03", "Mg -3.24 0.00 0.99 0.00", "Mg -0.99 0.00 3.24 0.00", "Mg 3.25 0.00 -1.00 0.00", "Mg 1.00 0.00 -3.25 0.00", "O -1.10 -2.18 -1.11 0.01", "O -1.10 2.18 -1.11 0.01", "O 1.11 -2.18 1.11 0.01", "O 1.11 2.18 1.11 0.01"]}, "spin_on_all_atoms_by_element": {"HSE06": {"Mg": 0.1, "N": 0.85, "O": 0.05}, "DD-PBE0": {"Mg": 0.1, "N": 0.86, "O": 0.04}, "r²SCAN": {"Mg": 0.1, "N": 0.84, "O": 0.05}, "PBEsol": {"Mg": 0.12, "N": 0.81, "O": 0.07}}, "isotopes": {"¹⁴N": {"I": "1", "γ/2π_MHz/T": 3.078, "Q_barn": 0.02044, "natural_abundance_percent": 99.632, "tests_on_radicals": {"with s-like spin": {"all_electron_a_in_HSE06_MHz": 127, "VASP's_error_percent": {"HSE06": 2, "r²SCAN": 13, "PBEsol": 5}}, "with pure p spin": {"all_electron_a_in_HSE06_MHz": 26.2, "VASP's_error_percent": {"HSE06": 6, "r²SCAN": 67, "PBEsol": 22}}, "VASP's_error_in_b_in_HSE06_percent": 3}}, "²⁵Mg": {"I": "5/2", "γ/2π_MHz/T": -2.608, "Q_barn": 0.199, "natural_abundance_percent": 10.0, "tests_on_radicals": {"with s-like spin": {"all_electron_a_in_HSE06_MHz": -177, "VASP's_error_percent": {"HSE06": 0, "r²SCAN": -6, "PBEsol": 0}}, "VASP's_error_in_b_in_HSE06_percent": 1}}, "¹⁷O": {"I": "5/2", "γ/2π_MHz/T": -5.774, "Q_barn": -0.0256, "natural_abundance_percent": 0.038, "tests_on_radicals": {"with s-like spin": {"all_electron_a_in_HSE06_MHz": -275, "VASP's_error_percent": {"HSE06": 3, "r²SCAN": 15, "PBEsol": 6}}, "with pure p spin": {"all_electron_a_in_HSE06_MHz": -58.8, "VASP's_error_percent": {"HSE06": 5, "r²SCAN": 69, "PBEsol": 19}}, "VASP's_error_in_b_in_HSE06_percent": 2}}}, "about_the_shells": "No symmetry was imposed on the runs. The approximate point group has those of the crystal's operations that keep the nearby atoms within 0.07 Å (0.2 Å in a flexible network, if its bonds match), and the main spins and their couplings within 15%, in HSE06 or on a mesh if one was run. Spins and tensors are averaged over it, since the supercell and its k-point often have less symmetry than the defect. Where they split like nuclei by more than that, the group found is too low. A shell is the nuclei of one element that lie about as far from the defect's middle and whose principal values match within about 5% of the largest, by symmetry or by chance. Its values are their mean, and its place, neighbours and axis are those of one of them. Only the defect's own atoms, those with the most spin and the most strongly coupled are given, and none that lies nearly as close to the defect's image in the next cell. The values are for one frozen structure, whose spin can be gathered on fewer atoms than ESR finds. A real centre that hops or tunnels between like distortions shows their average, and one on another of the host's sites may differ.", "approximate_point_group": "D2h", "shells": [{"nucleus": "¹⁴N", "count": 2, "role": "the defect's own and the one with the most spin in HSE06", "place_Å": "0.52 0.00 -0.52", "neighbours": "1 N at 1.47 Å and 4 Mg at 1.97 to 2.25 Å", "spin_on_each_atom": {"HSE06": 0.425, "DD-PBE0": 0.431, "r²SCAN": 0.423, "PBEsol": 0.407}, "spin_in_its_sphere_in_HSE06": {"s": 0.01, "p": 0.283}, "isotropic_a_MHz": {"HSE06": 13.2, "DD-PBE0": 15.4, "r²SCAN": 24.5, "PBEsol": 7.65}, "core's_part_of_a_in_HSE06_MHz": -21.8, "axial_b_MHz": {"HSE06": 22.3, "DD-PBE0": 22.7, "r²SCAN": 22.4, "PBEsol": 20.6}, "principal_values_in_HSE06_MHz": [57.8, -9.44, -8.84], "axis_of_b_in_HSE06": "0.00 1.00 0.00", "quadrupole_coupling_eQVzz/h_MHz": {"HSE06": -5.65, "DD-PBE0": -5.71, "r²SCAN": -5.7, "PBEsol": -5.33}, "η_in_HSE06": 0.72}, {"nucleus": "²⁵Mg", "count": 4, "place_Å": "1.00 2.14 -1.00", "from_the_nearest_atom_with_the_most_spin_Å": 2.25, "neighbours": "5 O at 2.07 to 2.12 Å and 1 N at 2.25 Å", "spin_on_each_atom": {"HSE06": 0.027, "DD-PBE0": 0.027, "r²SCAN": 0.028, "PBEsol": 0.029}, "spin_in_its_sphere_in_HSE06": {"s": 0.003, "p": 0.005, "d": 0.002}, "isotropic_a_MHz": {"HSE06": -8.07, "DD-PBE0": -7.83, "r²SCAN": -8.03, "PBEsol": -8.97}, "axial_b_MHz": {"HSE06": -1.14, "DD-PBE0": -1.13, "r²SCAN": -1.2, "PBEsol": -1.12}, "principal_values_in_HSE06_MHz": [-10.3, -6.97, -6.89], "axis_of_b_in_HSE06": "0.17 0.97 -0.17", "quadrupole_coupling_eQVzz/h_MHz": {"HSE06": 3.63, "DD-PBE0": 3.65, "r²SCAN": 3.49, "PBEsol": 3.31}, "η_in_HSE06": 0.24}, {"nucleus": "¹⁷O", "count": 4, "place_Å": "1.11 -2.18 1.11", "from_the_nearest_atom_with_the_most_spin_Å": 2.78, "neighbours": "6 Mg at 2.05 to 2.19 Å", "spin_on_each_atom": {"HSE06": 0.008, "DD-PBE0": 0.007, "r²SCAN": 0.009, "PBEsol": 0.012}, "spin_in_its_sphere_in_HSE06": {"p": 0.006}, "isotropic_a_MHz": {"HSE06": 3.16, "DD-PBE0": 3.61, "r²SCAN": 1.93, "PBEsol": 2.13}, "core's_part_of_a_in_HSE06_MHz": 1.15, "axial_b_MHz": {"HSE06": -1.69, "DD-PBE0": -1.61, "r²SCAN": -1.84, "PBEsol": -2.08}, "principal_values_in_HSE06_MHz": [4.95, 4.75, -0.22], "axis_of_b_in_HSE06": "-0.71 0.00 0.71", "quadrupole_coupling_eQVzz/h_MHz": {"HSE06": 1.18, "DD-PBE0": 1.19, "r²SCAN": 1.22, "PBEsol": 1.16}, "η_in_HSE06": 0.91}, {"nucleus": "²⁵Mg", "count": 2, "place_Å": "1.30 0.00 1.30", "from_the_nearest_atom_with_the_most_spin_Å": 1.97, "neighbours": "4 O at 1.95 to 2.20 Å and 2 N at 1.97 Å", "spin_on_each_atom": {"HSE06": -0.002, "DD-PBE0": -0.003, "r²SCAN": -0.003, "PBEsol": -0.001}, "spin_in_its_sphere_in_HSE06": {"s": -0.001, "p": -0.002, "d": -0.001}, "isotropic_a_MHz": {"HSE06": 2.12, "DD-PBE0": 2.21, "r²SCAN": 2.24, "PBEsol": 2.05}, "axial_b_MHz": {"HSE06": -0.28, "DD-PBE0": -0.28, "r²SCAN": -0.25, "PBEsol": -0.26}, "principal_values_in_HSE06_MHz": [2.41, 2.38, 1.56], "axis_of_b_in_HSE06": "0.71 0.00 0.71", "quadrupole_coupling_eQVzz/h_MHz": {"HSE06": 16.2, "DD-PBE0": 16.2, "r²SCAN": 16.6, "PBEsol": 15.5}, "η_in_HSE06": 0.14}, {"nucleus": "¹⁷O", "count": 8, "place_Å": "3.11 2.06 -1.03", "from_the_nearest_atom_with_the_most_spin_Å": 3.35, "neighbours": "6 Mg at 2.06 to 2.15 Å", "spin_on_each_atom": {"HSE06": 0.002, "DD-PBE0": 0.002, "r²SCAN": 0.002, "PBEsol": 0.003}, "spin_in_its_sphere_in_HSE06": {"p": 0.002}, "isotropic_a_MHz": {"HSE06": -0.68, "DD-PBE0": -0.66, "r²SCAN": -0.8, "PBEsol": -0.71}, "core's_part_of_a_in_HSE06_MHz": 0.3, "axial_b_MHz": {"HSE06": -0.56, "DD-PBE0": -0.54, "r²SCAN": -0.58, "PBEsol": -0.62}, "principal_values_in_HSE06_MHz": [-1.79, -0.14, -0.11], "axis_of_b_in_HSE06": "0.79 0.61 0.01", "quadrupole_coupling_eQVzz/h_MHz": {"HSE06": -0.69, "DD-PBE0": -0.69, "r²SCAN": -0.71, "PBEsol": -0.68}, "η_in_HSE06": 0.58}, {"nucleus": "¹⁷O", "count": 4, "place_Å": "3.24 0.00 1.09", "from_the_nearest_atom_with_the_most_spin_Å": 3.16, "neighbours": "6 Mg at 1.95 to 2.14 Å", "spin_on_each_atom": {"HSE06": -0.001, "DD-PBE0": -0.001, "r²SCAN": -0.001, "PBEsol": -0.001}, "isotropic_a_MHz": {"HSE06": 0.68, "DD-PBE0": 0.72, "r²SCAN": 0.89, "PBEsol": 0.7}, "core's_part_of_a_in_HSE06_MHz": -0.07, "axial_b_MHz": {"HSE06": -0.13, "DD-PBE0": -0.13, "r²SCAN": -0.12, "PBEsol": -0.13}, "principal_values_in_HSE06_MHz": [0.86, 0.77, 0.41], "axis_of_b_in_HSE06": "0.98 0.00 0.21", "quadrupole_coupling_eQVzz/h_MHz": {"HSE06": 0.58, "DD-PBE0": 0.58, "r²SCAN": 0.6, "PBEsol": 0.57}, "η_in_HSE06": 0.53}], "agreement_between_methods": {"about": "Each is against HSE06. The overlap is 1 − Σ|s − s′|/Σ(|s| + |s′|) over all atoms, and is 1 where their spins are the same. The counts and the mean are over the shells above that have a principal value of 5 MHz or more in HSE06, and the mean is of the changes' sizes, in the principal value whose axis lies nearest to that of HSE06's largest.", "DD-PBE0": {"overlap_of_the_atoms'_spins": 0.99, "shells_with_the_same_sign_of_a": "2 of 2", "same_strongest_shell": true, "mean_change_in_the_largest_principal_value_percent": 4}, "r²SCAN": {"overlap_of_the_atoms'_spins": 0.99, "shells_with_the_same_sign_of_a": "2 of 2", "same_strongest_shell": true, "mean_change_in_the_largest_principal_value_percent": 10}, "PBEsol": {"overlap_of_the_atoms'_spins": 0.96, "shells_with_the_same_sign_of_a": "2 of 2", "same_strongest_shell": true, "mean_change_in_the_largest_principal_value_percent": 12}}, "host_crystal": {"space_group": "Fm-3m", "primitive_cell_Å": ["2.1019 -2.1019 0.0000", "-2.1019 0.0000 -2.1019", "2.1019 2.1019 0.0000"], "supercell_matrix": [[1, 4, 5], [-1, -2, 3], [3, -2, -1]], "nearest_image_Å": 12.6}, "run_times": ["a rough start in PBEsol or PBEsol+U, an HSE06 relaxation, and the couplings in HSE06 and then in the three other methods, in VASP (160 atoms): 2,864 s on 16 vCPUs (AMD EPYC)."]}